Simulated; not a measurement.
{"formula": "InSe", "space_group": "P6_3/mmc", "property": "electronic permittivity and Born charges", "method": {"name": "HSE06 perturbation theory, with the ions held, on the structure from r²SCAN+rVV10", "program": "dft", "known_error": "In our tests of HSE06 on 19 crystals without moments, the electronic permittivity was typically 2% from the measured one, and at worst 35% too low."}, "notes": ["The indices and the reflectance, at normal incidence, hold well below the gap and above the vibrations, and the polarisability is by Clausius and Mossotti's relation. A single permittivity is a mean over directions, and the single index and the reflectance follow from the mean electronic permittivity. The principal indices are listed lowest first, and the birefringence is their spread.", "Tensors have x along a and y in the plane of a and b, and a Born tensor is that of the atom at its site's listed position, with a row for each direction of the field.", "The structure's stability wasn't tested in HSE06."], "caution": "Some of these results are doubtful; see the notes after them.", "values": {"electronic_permittivity": 6.85, "refractive_index": 2.62, "principal_refractive_indices": [2.531, 2.66, 2.66], "birefringence": 0.128, "reflectance_below_the_gap": 0.2, "electronic_polarisability_Å3_per_formula_unit": 9.33, "electronic_permittivity_tensor": [[7.07, 0, 0], [0, 7.07, 0], [0, 0, 6.41]], "born_charges_e": [{"site": "In", "mean": 1.99, "tensor": [[2.4, 0, 0], [0, 2.4, 0], [0, 0, 1.17]]}, {"site": "Se", "mean": -1.99, "tensor": [[-2.4, 0, 0], [0, -2.4, 0], [0, 0, -1.17]]}]}, "measured": ["Measured: electronic permittivity 6.7 (β, in the basal plane, 298 K, Lorentz oscillator reflectance fit)."], "structure": {"cell": {"a": 4.017, "c": 16.929}, "sites": [["In", "4f", "1/3", "2/3", 0.1677], ["Se", "4f", "1/3", "2/3", 0.5928]], "relaxed_in": "r²SCAN+rVV10", "starting_structure": "a calculated one from the Materials Project"}, "ground_state": {"method": "r²SCAN+rVV10", "program": "dft", "energy_above_hull_meV_per_atom": 0, "magnetic_order": "none"}, "notes_on_the_results": {"notes": ["Where the gap without exact exchange is narrow or closed, as it is here, HSE06's electronic permittivity can be far off.", "The remaining notes are on the crystal's structure and ground state.", "At its size, the gap in r²SCAN+rVV10 is typically 20 to 40% too narrow, by our tests, and can be under half the real one."]}, "run_times": {"this_property": ["HSE06 single point (8 atoms, 72 k-points): 21 s on 16 vCPUs (AMD EPYC).", "HSE06 DFPT permittivity and Born charges with their ground state (8 atoms, 72 k-points, 784-point k-mesh for the field's response in a reduced basis, 9-point k-mesh for the exact exchange in that response): 16 min on 32 vCPUs (Intel Xeon).", "Together these used 8.5 vCPU-hours."]}}